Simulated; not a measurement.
{"fragment": "SiH3F", "formula": "SiH3F", "face": "TaSi₂(10-12)", "about": "Part of a network of reactions for the thermal atomic layer deposition of TaSi2 on itself. The slab was cut from the crystal at rev-vdW-DF2's lattice (a = 4.800, c = 6.586 Å), and is 7.6 Å thick, with its lowest 52% of atoms held and Si outermost. In rev-vdW-DF2 it had the lowest surface energy of 24 endings of 6 low-index faces that aren't polar, each in its smallest cell, at chemical potentials midway between those of the film's equilibria with its two neighbouring solids. In rev-vdW-DF2's tests of this slab with Cl, CO and an adatom, a finer k-mesh than the energies' moved an energy of adsorption by up to 0.009 eV (0.6%), a wider cell (where the site was the same) by 0.01 eV (0.7%), and more held layers by 0.06 eV (3.8%), where the percentages are of those energies' mean size.", "method": "Plane-wave PAW DFT. rev-vdW-DF2 made the structures and vibrations, from starts that learned potentials proposed, and r²SCAN+rVV10, optB88-vdW and RPBE are single points on those structures. optB88-vdW is close kin to rev-vdW-DF2, so their agreement shows little, and RPBE has no dispersion, so it binds large fragments too weakly. A star marks what is adsorbed. Each fragment is alone in its cell on a clean face, where a film that grows is crowded and rough. Energies are electronic, with no zero-point energy unless they say so. The slab is Ta27Si60, with its lowest 45 atoms held, in a cell of 1.53 nm² by 22.5 Å, with a dipole correction. Its k-mesh is 2×2 shifted for structures and 3×3 shifted for energies, which are extrapolated from a Gaussian smearing of 0.2 eV. Each energy had a search for lower electronic states. rev-vdW-DF2's also tested for a magnet, and the other methods have spin only where it found one. Free molecules and solids were relaxed in rev-vdW-DF2 too, in cells and meshes of their own, and each method has one cutoff for them and the slab. Atoms count as bonded within 1.22 times the sum of their covalent radii plus 0.1 Å, and hollows of different stacking aren't told apart. Wavenumbers are with the slab held still, so by the reduced mass the stretch of a bond to one of its atoms is too low, by up to about half where that atom is much the lighter.", "search": "The learned potential PET-MAD relaxed 40 starts, which were made by bringing the free molecule down onto the face, and as that could put its centre on the slab, 24 more that were docked. It then tried 16 changes to the lowest. Another learned potential relaxed 96 more starts. DFT relaxed 2 of the proposed structures.", "known_errors": ["Against 9 binding energies of H, O and small molecules on Ru, Rh and Ir, derived from measurements, the mean absolute error was 0.33 eV (29% of the mean size) in rev-vdW-DF2, 0.49 (43%) in r²SCAN+rVV10, 0.33 (29%) in optB88-vdW and 0.29 (25%) in RPBE. In rev-vdW-DF2, all of them were too strong. RPBE's error is mostly that of NH₃ and two alkanes, which it binds too weakly or not at all. In rev-vdW-DF2, 7 differences between them of over 0.2 eV (0.61 on average) were 25% off, and 100% had the right sign. So rev-vdW-DF2 missed our pass mark (0.2 eV and 25%, with differences under 50% off and 85% right in sign). Trends between faces are barely tested. No measured case had a halogen, a precursor or a large ligand, or was on Mo or a compound.", "A random 75 early fragments were searched again, about three times as hard and from another seed. In rev-vdW-DF2 that found a state over 0.1 eV lower (3% of a mean formation energy) in 6 of them, by at most 0.8 eV. The larger ones among them had had about 50 to 65 starts on PET-MAD, where later ones have 112."], "adsorption_energy_eV": {"reaction": "SiH3F(g) → SiH3F*", "rev-vdW-DF2": -0.98, "r²SCAN+rVV10": -1.11, "optB88-vdW": -0.83, "RPBE": -0.32, "range": "0.79 eV, 98% of their mean size (0.28 eV without RPBE)", "signs": "agree"}, "formation_energy_eV": {"reaction": "HF(g) + SiH4(g) → SiH3F* + H2(g)", "rev-vdW-DF2": -2.08, "r²SCAN+rVV10": -2.26, "optB88-vdW": -1.99, "RPBE": -1.3, "range": "0.96 eV, 50% of their mean size (0.27 eV without RPBE)", "signs": "agree"}, "desorption": {"about": "Whole, by detailed balance with an ideal gas, assuming that every collision sticks with no barrier, on 15 sites a nm². It may react sooner. The adsorbate's atoms vibrate harmonically on a rigid slab, with imaginary modes and those under 50 cm⁻¹ raised to that, which understates the entropy of what is loosely bound.", "°C": [200, 300, 400], "rev-vdW-DF2_zero_point_change_on_adsorbing_eV": 0.0, "free_energy_of_adsorption_at_10_Pa_eV": {"rev-vdW-DF2": [0.25, 0.51, 0.76], "r²SCAN+rVV10": [0.12, 0.38, 0.63], "optB88-vdW": [0.41, 0.66, 0.92]}, "log10_rate_constant_per_s": {"rev-vdW-DF2": [6.7, 8.5, 9.7], "r²SCAN+rVV10": [5.4, 7.3, 8.7], "optB88-vdW": [8.4, 9.8, 10.8], "range": [3.0, 2.5, 2.1]}, "unbound_at_this_structure_or_too_weakly_bound_for_a_rate_in": ["RPBE"]}, "in_rev-vdW-DF2": {"bonded": "Si to 1 Si and 2 Ta; H to 1 Ta (×2)", "bonds_to_the_slab_Å": {"Si2–Si(s)": [2.63], "Si2–Ta(s)": [2.7, 2.71], "H3–Ta(s)": [1.9], "H4–Ta(s)": [1.89]}, "own_bonds_Å": {"F1–Si2": 1.63, "Si2–H3": 1.68, "Si2–H4": 1.7, "Si2–H5": 1.49}, "bader_charge_e": -0.6, "bader_charges_e": {"F1": -0.88, "Si2": 2.06, "H3": -0.58, "H4": -0.57, "H5": -0.63}, "work_function_eV": {"clean": 4.94, "with_it": 4.97}, "d_band_centre_of_the_bonded_atoms_when_clean_eV": 0.62, "largest_move_of_a_slab_atom_Å": 0.17, "wavenumbers_cm-1": "99 105 186 231 275 523 566 709 766 793 1094 1215 1475 1495 2141", "structure_Å": "F1 0.00 0.00 2.09; Si2 1.29 0.60 1.29; H3 2.27 -0.76 1.22; H4 0.57 2.06 0.77; H5 2.09 1.23 2.38; Ta(s) 0.94 1.86 -1.08; Ta(s) 2.29 -0.98 -0.67; Si(s) 3.40 1.47 -0.02"}, "doubts": ["Some of these results are doubtful; see the notes after them."], "notes_on_the_results": {"doubts": ["In DFT 1 of its 2 starts didn't stay whole, and the lowest of those became SiH2F* + H*, so this minimum may be a high and short-lived one, whose energy is no guide to how strongly the face binds it."]}, "run_times": ["a search for a fragment's poses with the learned potential PET-MAD (92 atoms): 232 s on 16 vCPUs (AMD EPYC).", "relaxations with a learned potential, and not DFT (92 atoms): 7 s on one shared H100.", "rev-vdW-DF2 relaxation of a slab, 3 runs (87 to 92 atoms): 36 to 160 s each on 16 vCPUs (AMD EPYC).", "rev-vdW-DF2 single point on a slab, with a search for lower electronic states, 3 runs (87 to 92 atoms): 24 to 341 s each on 16 vCPUs (AMD EPYC).", "r²SCAN+rVV10 single point on a slab, with a search for lower electronic states, 2 runs (87 to 92 atoms): 109 to 149 s each on 16 vCPUs (AMD EPYC).", "optB88-vdW single point on a slab, with a search for lower electronic states, 2 runs (87 to 92 atoms): 45 to 53 s each on 16 vCPUs (AMD EPYC).", "RPBE single point on a slab, with a search for lower electronic states, 2 runs (87 to 92 atoms): 39 to 41 s each on 16 vCPUs (AMD EPYC).", "rev-vdW-DF2 force constants of an adsorbate by finite differences in the DFT code (92 atoms): 378 s on 16 vCPUs (AMD EPYC)."]}